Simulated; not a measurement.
{"title": "On LaF₃(0001), one La atom takes 1 I in exchange for the surface's halide", "sort": "ligand exchange", "process": "A model of a step in thermal atomic layer etching. Materials and reagents are varied systematically, so this pair needn't be a known or workable etch.", "surface": "LaF₃(0001). The reacting atom is one of the top La atoms, chosen for its low coordination. It starts with 9 F as neighbours, of which no F is terminal.", "notation": "Each energy is that of its equation's right side less the left, so it's negative where energy is released. What isn't in square brackets is a gas.", "series": [{"series": "On fluorides and fluorinated surfaces, a metal atom takes 1 I in exchange for the surface's halide", "what_changes": "the surface", "here": "LaF₃(0001)"}, {"series": "On LaF₃(0001), one La atom takes 1 of an anionic ligand in exchange for the surface's halide", "what_changes": "the ligand", "here": "I"}, {"series": "On LaF₃(0001), one La atom takes one I after another", "what_changes": "their number", "here": 1}], "method": {"slab": "The slab was cut from the crystal, at r²SCAN+rVV10's lattice, as a stoichiometric and nonpolar one whose ending the learned potential PET-MAD chose. Both its sides were relaxed in r²SCAN+rVV10 before its lowest atoms were held. For this record DFT relaxed all but the 24 held atoms of the slab's 108 (La₂₇F₈₁), in a periodic cell of 12.39 by 12.39 Å at 60° (1.33 nm²) that is 30 Å high.", "dft": "Plane-wave PAW DFT in our DFT code, with a cutoff of 570 eV (around which the plane waves fade out), the Γ point alone, Gaussian smearing of 0.02 eV and a dipole correction. Each gas is one molecule in a box, at the same cutoff. Structures were converged on r²SCAN+rVV10's own forces, to 0.03 eV/Å unless a doubt says otherwise, by our optimiser, in which a learned potential only chooses the next point. Each energy is then a single point with a search for lower electronic states, magnetic ones included. The values in HSE06-D3(BJ), rev-vdW-DF2, RPBE and ωB97M-V are such single points on r²SCAN+rVV10's structures, and not those methods' own minima or saddles. RPBE has no dispersion term, so can put a state that dispersion binds, as it does a large adsorbed molecule, far too high.", "search": "Each changed surface was searched with the potential PET-MAD-S 1.6, learned from r²SCAN without spin, with D3(BJ) added, in 144 to 480 relaxations from random starts, short hot dynamics, ligands placed anew and hops of anions. Only forms in which every ligand is whole and bonded to the reacting atom, and no other metal atom has moved by over 1.6 Å, were counted. Those counts include a deeper search, from new starts and with more moves of anions, for the surface without its La atom and 3 F. The vacancy was also searched without the limit on moves, which gained 0.1 eV at most. Molecules' shapes and spins were searched with the learned potential OrbMol-v2. DFT relaxed the lowest one or few of each, and its own lowest is given. A lower form may exist.", "crystal": "The bulk crystal is LaF₃ in the space group P-3c1, relaxed in r²SCAN+rVV10, with a 4×4×3 mesh of k-points."}, "known_errors": ["This sort missed our check against the temperatures at which chlorosilanes and TiCl₄ begin to etch fluoride powders, which tests only an order. Over 17 cases, the energy of an atom's whole removal from one flat face in r²SCAN+rVV10 put 28 of 38 like pairs (74%) in the measured order, where the mark was 75% and chance gives 50%. Those cases rest on seven slabs, and no other ligand or sort of surface was tested.", "A search with twice the effort and another seed led DFT to a form of one of the changed surfaces over 0.1 eV lower in 11 of 46 repeated cases (by up to 1.33 eV). Those repeats were made without any deeper search. On halides, slabs with 1.5 to 2.1 times the atoms changed 12 cases' energies by 0.076 eV on average (2.1% of their mean size), and by at most 0.22. VASP, on the same structures and where it found the same total moments, changed 26 cases' energies by 0.035 eV on average (1.3% of their mean size), and by at most 0.18. A finer k-mesh changed 24 cases' energies by 0.007 eV on average (0.2% of their mean size), and by at most 0.08.", "With two or more ligands on the atom, one search alone can miss a far lower form. ", "Molecules and crystals passed our check of the changes between like cases, against measured or tabulated enthalpies, which include the vibrations that these energies lack. r²SCAN+rVV10's mean errors, with their shares of the enthalpies' mean size, were 0.17 eV (5%) for 19 sublimations of halides, 0.10 eV (9%) for 13 gaseous dimers and adducts, 0.31 eV (33%) for 9 gas reactions that each exchange two to four F for Cl (half of it from InF₃ alone) and 0.33 eV (35%) for 4 reactions that form gaseous acetylacetonates. In the first two groups its values mostly lie above the enthalpies. On r²SCAN+rVV10's structures the four shares were 4, 8, 50 and 52% in HSE06-D3(BJ); 11, 10, 39 and 46% in rev-vdW-DF2; 43, 42, 41 and 53% in RPBE; 4, 5, 35 and 24% in ωB97M-V.", "Energies are electronic ones, extrapolated to no smearing, with no zero-point, thermal or entropy terms and no spin–orbit coupling. They hold for this slab and coverage, and the slab's size wasn't varied for this case.", "These are differences between minima. No barrier was calculated, nor any decomposition of the ligands, and each gas is the one written molecule, though some would condense or form larger ones."], "values": [{"quantity": "energy to take up the last ligand from its acid", "definition": "[the starting surface] + HI → [the surface with 1 I on its La atom and 1 F fewer] + HF", "eV": {"r²SCAN+rVV10": -0.15, "HSE06-D3(BJ)": -0.43, "rev-vdW-DF2": -0.05, "RPBE": 0.18, "ωB97M-V": -0.23}, "agreement": "The 4 methods with dispersion agree on the sign, and span 0.38 eV, at least twice the size of r²SCAN+rVV10's value. RPBE, without dispersion, has the opposite sign to r²SCAN+rVV10."}, {"quantity": "energy for the atom to leave with its ligands", "definition": "[the surface with 1 I on its La atom and 1 F fewer] → [the surface without its La atom and 3 F] + LaF₂I", "eV": {"r²SCAN+rVV10": 6.43, "HSE06-D3(BJ)": 6.18, "rev-vdW-DF2": 5.46, "RPBE": 2.92, "ωB97M-V": 6.69}, "agreement": "The 4 methods with dispersion agree on the sign, and span 1.23 eV, or 19% of r²SCAN+rVV10's value. RPBE, without dispersion, has the same sign as r²SCAN+rVV10."}, {"quantity": "energy for the atom to leave as its plain halide", "definition": "[the starting surface] → [the surface without its La atom and 3 F] + LaF₃", "eV": {"r²SCAN+rVV10": 6.3, "HSE06-D3(BJ)": 5.88, "rev-vdW-DF2": 5.32, "RPBE": 3.04, "ωB97M-V": 6.5}, "agreement": "The 4 methods with dispersion agree on the sign, and span 1.18 eV, or 19% of r²SCAN+rVV10's value. RPBE, without dispersion, has the same sign as r²SCAN+rVV10."}, {"quantity": "energy of the whole removal from this site", "definition": "[the starting surface] + HI → [the surface without its La atom and 3 F] + LaF₂I + HF", "eV": {"r²SCAN+rVV10": 6.27, "HSE06-D3(BJ)": 5.75, "rev-vdW-DF2": 5.41, "RPBE": 3.1, "ωB97M-V": 6.47}, "agreement": "The 4 methods with dispersion agree on the sign, and span 1.06 eV, or 17% of r²SCAN+rVV10's value. RPBE, without dispersion, has the same sign as r²SCAN+rVV10."}, {"quantity": "energy of the whole removal from the bulk crystal", "definition": "[one La atom's share of the bulk crystal] + HI → LaF₂I + HF", "eV": {"r²SCAN+rVV10": 4.54, "HSE06-D3(BJ)": 4.29, "rev-vdW-DF2": 4.02, "RPBE": 2.44, "ωB97M-V": 4.7}, "agreement": "The 4 methods with dispersion agree on the sign, and span 0.68 eV, or 15% of r²SCAN+rVV10's value. RPBE, without dispersion, has the same sign as r²SCAN+rVV10."}, {"quantity": "energy to take up the last ligand from another reagent", "definition": "[the starting surface] + SiI₄ → [the surface with 1 I on its La atom and 1 F fewer] + SiFI₃", "eV": {"r²SCAN+rVV10": -0.72, "HSE06-D3(BJ)": -0.8, "rev-vdW-DF2": -0.55, "RPBE": -0.3, "ωB97M-V": -0.8}, "agreement": "The 4 methods with dispersion agree on the sign, and span 0.25 eV, or 35% of r²SCAN+rVV10's value. RPBE, without dispersion, has the same sign as r²SCAN+rVV10."}, {"quantity": "energy of the whole removal from this site by that reagent", "definition": "[the starting surface] + SiI₄ → [the surface without its La atom and 3 F] + LaF₂I + SiFI₃", "eV": {"r²SCAN+rVV10": 5.7, "HSE06-D3(BJ)": 5.38, "rev-vdW-DF2": 4.91, "RPBE": 2.62, "ωB97M-V": 5.89}, "agreement": "The 4 methods with dispersion agree on the sign, and span 0.98 eV, or 17% of r²SCAN+rVV10's value. RPBE, without dispersion, has the same sign as r²SCAN+rVV10."}], "states": {"about": "All of these are r²SCAN+rVV10's, unless a key names another method. An atom's number is its place in the cell, and a bonded neighbour is any atom within about 1.3 times the sum of the covalent radii. A slab's gap and edges are those of the whole thin slab at its k-points, surface states and underside included, so they aren't the material's own. Where a molecule has no bound empty level, its LUMO is a state of its box. The dipole is the whole cell's, and is positive where its positive end is on top. Numbers differ from state to state. Positions are those of the reacting atom, its ligands and their bonded neighbours, or of the atoms around a vacancy, with the vacuum along +z.", "each": [{"state": "the starting surface", "formula": "La₂₇F₈₁", "bonded_neighbours_Å": {"La27": "9 F at 2.37 to 2.97"}, "bonds_that_tie_it_to_the_surface_Å": {"La27": [2.37, 2.41, 2.42, 2.43, 2.48, 2.49, 2.51, 2.59, 2.97]}, "bader_charges_e": {"La27": 2.39}, "gap_eV": {"r²SCAN+rVV10": 6.93, "HSE06-D3(BJ)": 9.03}, "band_edges_from_the_vacuum_eV": {"r²SCAN+rVV10": {"highest_filled": -8.97, "lowest_empty": -2.04}, "HSE06-D3(BJ)": {"highest_filled": -10.04, "lowest_empty": -1.01}}, "dipole_e_Å": 0.01, "positions_Å": "La27 4.07 2.27 14.47; F65 6.55 1.16 13.26; F75 4.26 2.13 12.07; F83 3.93 4.47 13.26; F84 1.91 1.52 13.26; F85 4.13 0.00 13.67; F86 2.06 3.58 15.10; F87 6.19 3.58 14.66; F98 5.65 0.96 15.67; F99 2.54 0.83 15.67"}, {"state": "the surface with 1 I on its La atom and 1 F fewer", "formula": "La₂₇IF₈₀", "other_starts_relaxed_by_dft_lie_higher_by_eV": [0.0, 0.11], "bonded_neighbours_Å": {"La27": "8 F at 2.41 to 2.84, I108 3.30"}, "bonds_that_tie_it_to_the_surface_Å": {"La27": [2.41, 2.42, 2.43, 2.44, 2.44, 2.49, 2.58, 2.84]}, "ligands'_bonds_to_metal_atoms_Å": ["I: I108–La7 3.46, I108–La19 3.45, I108–La27 3.30"], "rise_from_its_starting_place_Å": 0.01, "bader_charges_e": {"La27": 2.34, "I108": -0.67}, "gap_eV": {"r²SCAN+rVV10": 4.7, "HSE06-D3(BJ)": 6.27}, "band_edges_from_the_vacuum_eV": {"r²SCAN+rVV10": {"highest_filled": -7.15, "lowest_empty": -2.45}, "HSE06-D3(BJ)": {"highest_filled": -7.58, "lowest_empty": -1.3}}, "dipole_e_Å": -0.23, "positions_Å": "La7 6.15 -1.20 14.46; La19 8.33 2.32 14.51; La27 3.96 2.43 14.48; F75 4.27 2.09 12.09; F83 3.71 4.43 13.15; F84 1.88 1.53 13.25; F85 4.21 0.10 13.88; F86 1.94 3.62 15.11; F87 6.17 3.57 14.21; F97 4.25 5.06 15.54; F98 2.46 0.92 15.68; I108 5.99 1.31 16.84"}, {"state": "HI", "formula": "HI", "bonded_neighbours_Å": {"H1": "I2 1.61"}, "bader_charges_e": {"H1": -0.06, "I2": 0.06}}, {"state": "HF", "formula": "HF", "bonded_neighbours_Å": {"H1": "F2 0.92"}, "bader_charges_e": {"H1": 0.72, "F2": -0.72}}, {"state": "the surface without its La atom and 3 F", "formula": "La₂₆F₇₈", "other_starts_relaxed_by_dft_lie_higher_by_eV": [0.05, 0.15], "bonded_neighbours_Å": {"F82": "La15 2.37, La26 2.47, La14 2.67", "F73": "La25 2.37, La26 2.58, La24 2.66", "F81": "La5 2.45, La24 2.46, La22 2.61", "F94": "La7 2.43, La19 2.55, La25 2.61", "F84": "La19 2.33, La22 2.37", "F83": "La7 2.31, La14 2.42", "F95": "La14 2.32, La15 2.37", "La15": "8 F at 2.37 to 2.96"}, "gap_eV": {"r²SCAN+rVV10": 6.39, "HSE06-D3(BJ)": 8.53}, "dipole_e_Å": 0.2, "positions_Å": "La15 0.14 2.26 14.46; F73 4.30 2.24 11.92; F81 4.04 4.77 13.41; F82 2.01 1.29 13.35; F83 4.10 -0.75 15.29; F84 -5.83 3.83 15.07; F94 6.53 1.07 13.49; F95 1.17 0.60 15.81"}, {"state": "LaF₂I", "formula": "LaIF₂", "bonded_neighbours_Å": {"La1": "F2 2.08, F3 2.08, I4 3.02"}, "bader_charges_e": {"La1": 2.15, "F2": -0.72, "F3": -0.72, "I4": -0.7}, "homo_lumo_gap_eV": {"r²SCAN+rVV10": 3.97, "HSE06-D3(BJ)": 4.3}, "positions_Å": "La1 8.37 7.96 7.91; F2 7.56 6.06 8.07; F3 9.19 8.64 9.69; I4 6.77 9.97 6.30"}, {"state": "LaF₃", "formula": "LaF₃", "bonded_neighbours_Å": {"La1": "F2 2.10, F3 2.10, F4 2.10"}, "bader_charges_e": {"La1": 2.24, "F4": -0.75}}, {"state": "SiI₄", "formula": "SiI₄", "bonded_neighbours_Å": {"Si1": "I5 2.44, I3 2.44, I2 2.44, I4 2.44"}, "bader_charges_e": {"Si1": 2.04, "I5": -0.51}}, {"state": "SiFI₃", "formula": "SiI₃F", "bonded_neighbours_Å": {"Si1": "F2 1.58, I5 2.42, I3 2.42, I4 2.42"}, "bader_charges_e": {"Si1": 2.5, "F2": -0.87, "I5": -0.54}}]}, "run_times": ["r²SCAN+rVV10 relaxation in our DFT code, with the learned potential PET-MAD choosing the steps, 10 runs (104 to 108 atoms): 36 to 80 s each on 16 vCPUs (AMD EPYC, Intel Xeon).", "r²SCAN+rVV10 single point in our DFT code, with a search for lower electronic states, 10 runs (104 to 108 atoms): 54 to 108 s each on 16 vCPUs (AMD EPYC, Intel Xeon).", "search for low forms with the learned potential PET-MAD and D3(BJ), 5 runs (104 to 108 atoms): 1,310 to 3,701 s each on 16 vCPUs (AMD EPYC, Intel Xeon).", "search for low forms with the learned potential PET-MAD and D3(BJ) (108 atoms): 1,878 s on 32 vCPUs (AMD EPYC).", "rev-vdW-DF2 single point in our DFT code, with a search for lower electronic states, 4 runs (104 to 108 atoms): 42 to 53 s each on 16 vCPUs (AMD EPYC).", "RPBE single point in our DFT code, with a search for lower electronic states, 4 runs (104 to 108 atoms): 34 to 49 s each on 16 vCPUs (AMD EPYC).", "HSE06-D3(BJ) single point in our DFT code, with a search for lower electronic states, 2 runs (104 to 108 atoms): 15 to 16 s each on one H100.", "ωB97M-V single point in our DFT code, with a search for lower electronic states, 3 runs (104 to 108 atoms): 33 to 36 s each on one H200.", "HSE06-D3(BJ) single point in our DFT code, with a search for lower electronic states (108 atoms): 634 s on 16 vCPUs (Intel Xeon).", "ωB97M-V single point in our DFT code, with a search for lower electronic states (108 atoms): 2,226 s on 16 vCPUs (Intel Xeon).", "search for a molecule's low forms with the learned potential OrbMol-v2, 6 runs (2 to 5 atoms): 9 to 17 s each on 8 vCPUs (AMD EPYC, Intel Xeon).", "r²SCAN+rVV10 relaxation of a molecule in our DFT code, with the learned potential OrbMol-v2 choosing the steps, 6 runs (2 to 5 atoms): 12 to 57 s each on 16 vCPUs (AMD EPYC, Intel Xeon).", "r²SCAN+rVV10 single point of a molecule in our DFT code, with a search for lower electronic states, 6 runs (2 to 5 atoms): 30 to 123 s each on 8 vCPUs (AMD EPYC, Intel Xeon).", "rev-vdW-DF2 single point of a molecule in our DFT code, with a search for lower electronic states, 6 runs (2 to 5 atoms): 18 to 80 s each on 8 vCPUs (AMD EPYC, Intel Xeon).", "RPBE single point of a molecule in our DFT code, with a search for lower electronic states, 6 runs (2 to 5 atoms): 9 to 45 s each on 8 vCPUs (AMD EPYC, Intel Xeon).", "HSE06-D3(BJ) single point of a molecule in our DFT code, with a search for lower electronic states, 3 runs (2 to 4 atoms): 19 to 27 s each on 8 vCPUs (AMD EPYC).", "ωB97M-V single point of a molecule in our DFT code, with a search for lower electronic states, 3 runs (2 to 4 atoms): 66 to 90 s each on 8 vCPUs (AMD EPYC).", "HSE06-D3(BJ) single point of a molecule in our DFT code, with a search for lower electronic states (4 atoms): 41 s on 16 vCPUs (Intel Xeon).", "ωB97M-V single point of a molecule in our DFT code, with a search for lower electronic states (4 atoms): 55 s on 16 vCPUs (AMD EPYC).", "HSE06-D3(BJ) single point in our DFT code, with a search for lower electronic states (104 atoms): 16 s on one H200.", "HSE06-D3(BJ) single point of a molecule in our DFT code, with a search for lower electronic states, 2 runs (5 atoms): 11 to 17 s each on one H200.", "ωB97M-V single point of a molecule in our DFT code, with a search for lower electronic states, 2 runs (5 atoms): 18 to 20 s each on one H200.", "r²SCAN+rVV10 single point of the bulk crystal in our DFT code, with a search for lower electronic states (24 atoms): 11 s on 16 vCPUs (AMD EPYC).", "rev-vdW-DF2 single point of the bulk crystal in our DFT code, with a search for lower electronic states (24 atoms): 9 s on 16 vCPUs (AMD EPYC).", "RPBE single point of the bulk crystal in our DFT code, with a search for lower electronic states (24 atoms): 9 s on 16 vCPUs (AMD EPYC).", "HSE06-D3(BJ) single point of the bulk crystal in our DFT code, with a search for lower electronic states (24 atoms): 364 s on 16 vCPUs (AMD EPYC).", "ωB97M-V single point of the bulk crystal in our DFT code, with a search for lower electronic states (24 atoms): 36 s on one H200."]}